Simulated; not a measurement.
{"formula": "OsSi", "space_group": "P2_13", "property": "refractive index and optical absorption", "method": {"name": "r²SCAN by independent particles, moved to HSE06's gap, without excitons, local fields, phonons or spin–orbit coupling", "program": "dft", "known_error": "In our tests on 54 crystals with direct gaps over 1.2 eV, it missed the refractive index measured below the gap by 3% on average, while Abbe numbers were about a quarter too high, and absorption near the edge was often only half the measured."}, "notes": ["If p, d or f levels of Os form a band edge, spin–orbit coupling mixes them, which can brighten a weak or forbidden transition, though not one that parity forbids.", "The onsets share the error of HSE06's gap. In our tests on 13 compounds of Ru, Rh or Os without moments, to which it gave under 2.3 eV, HSE06's gap was always wider than the measured one, by 0.35 eV on average.", "Coordinates of k are in the reciprocal axes of the conventional cell.", "The remaining notes are on the crystal's structure and ground state.", "In an intermetallic compound, boride, carbide or silicide of a transition metal, the gap in r²SCAN can be too wide as well as too narrow.", "With spin–orbit coupling a gap in r²SCAN is usually too narrow, so it needn't be nearer the real one than the gap without."], "caution": "Some of these results are doubtful; see the notes after them.", "values": {"refractive_index_at_long_wavelengths": 4.31, "electronic_permittivity": 18.6, "refractive_index_at_589_nm": 4.48, "abbe_number": null, "onset_of_direct_absorption_at_1_per_μm_eV": 1.19, "onset_above_band_gap_eV": 0.05, "onset_of_direct_absorption_at_10_per_μm_eV": 1.61, "direct_absorption_at_589_nm_per_μm": 20, "efficiency_of_an_ideal_solar_cell_0.5_μm_thick_by_direct_absorption_percent": 31.1}, "structure": {"cell": {"a": 4.758}, "sites": [["Os", "4a", 0.1264, 0.1264, 0.1264], ["Si", "4a", 0.4145, 0.4145, 0.4145]], "relaxed_in": "r²SCAN", "starting_structure": "a measured one from the Crystallography Open Database"}, "ground_state": {"method": "r²SCAN", "program": "dft", "energy_above_hull_meV_per_atom": 0, "magnetic_order": "none"}, "notes_on_the_results": {"notes": ["Every transition is moved up by 0.52 eV, which makes the least direct gap 1.19 eV, as in HSE06. The band gap in HSE06 is 1.14 eV, and without phonons nothing is absorbed between the two.", "The transition across r²SCAN's least direct gap, at a point near k = (0.35, 0, 0), is forbidden or nearly so: its Kane energy 2|p|²/m is under 0.01 eV. The first transition at that point whose mean Kane energy is 1 eV or more lies 1.96 eV higher.", "Up to 8 eV, the mean ε₂, smoothed, has 5 peaks, of which the lowest in energy and the most prominent are 17 at 2.7 eV, 18 at 3.7 eV, 17 at 4.3 eV and 14 at 5.5 eV.", "Light of 589 nm lies above the direct gap, so the index there is the real part of a complex one, which we haven't tested and which can change fast with the wavelength. The index doesn't rise from 656 nm to 486, where it is 4.97 and 4.86, so it has no Abbe number.", "Sunlight (AM1.5G) offers 43.0 mA/cm² above the band gap of 1.14 eV, of which a film 500 nm thick on a mirror, with no reflection at its front, absorbs 40.1 by direct transitions. With only the radiative loss of a perfect absorber with that gap, a film's efficiency would be 31.1%.", "Spin–orbit coupling, which is left out, narrows the least direct gap by 0.36 eV, and may move the onsets by as much. A solar cell's efficiency could be far from this one."]}, "run_times": {"this_property": ["HSE06 single point with band energies (8 atoms, 128 k-points, bands at 3 k-points): 14 s on 16 vCPUs (AMD EPYC).", "r²SCAN single point with independent-particle optics, 2 runs (8 atoms, 432 k-points): 13 s (1 k-point for the optics, 31 empty bands) and 1.8 min (45 empty bands) on 4 vCPUs (AMD EPYC).", "Together these used 12 vCPU-minutes."]}}